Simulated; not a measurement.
{"formula": "ThRu4P12", "space_group": "Im-3", "property": "relaxed structure and formation energy", "method": {"name": "r²SCAN", "program": "our DFT code", "known_error": "On compounds other than oxides and halides in our tests, it missed measured formation enthalpies by 0.06 eV per atom and volumes by 1.6% on average. Its competing phases and elements may have used any of our builds. Put on one zero, their energies agreed within 0.13 meV per atom in nine of ten, but about one magnetic run in fifty ended in another state."}, "notes": ["A learned potential took the relaxation's first steps, and DFT finished it. No distortion of lower symmetry was looked for, except any that an order of spins or orbitals brings, so the crystal may be unstable against one.", "The values with spin–orbit coupling rest on a further run, with no atom moved. All the others leave it out. In our tests on ThN and ThTe, the coupling raised the formation energy by 0.01 eV per atom in our DFT code, but by 0.06 and 0.03 in VASP.", "The hull is built from a list of measured and predicted phases of these elements, in the same method. Most of those were relaxed by a learned potential and then loosely by DFT, which in a few left the potential's cell as it was.", "In our tests the cohesive energies of 22 transition metals missed by 0.4 eV per atom on average, and a compound carries its elements' errors in proportion.", "In our tests the cohesive energies of Th to Cm missed by up to 1 eV per atom.", "The formation energy is relative to fcc Th, hcp Ru and black P (measured enthalpies usually start from red P or else from white P, which lies higher).", "Our list of phases has no other structure of this formula, so none was compared.", "Thorium has no stable isotope, so this crystal is radioactive."], "caution": "Some of these results are doubtful; see the notes after them.", "values": {"formation_energy_eV_per_atom": -0.782, "energy_above_hull_meV_per_atom": 0, "cohesive_energy_eV_per_atom": 5.0, "band_gap_eV": 0.22, "gap_is_direct": false, "least_direct_gap_eV": 0.51, "density_g_per_cm3": 6.36, "volume_Å3_per_atom": 15.48, "magnetic_order": "none", "formation_energy_with_spin_orbit_eV_per_atom": -0.779, "band_gap_with_spin_orbit_eV": 0.2, "least_direct_gap_with_spin_orbit_eV": 0.5, "dimensions_of_bonding": 3, "is_polar": false, "nearest_neighbours_Å": {"P–P": 2.33, "Ru–P": 2.35, "Th–P": 3.1}, "neighbours": {"Th": "12 P at 3.10 Å and 8 Ru at 3.50 Å", "Ru": "6 P at 2.35 Å and 2 Th at 3.50 Å [RuP₆ octahedron, angles 82 to 98°]", "P": "2 P at 2.33 Å, 2 Ru at 2.35 Å and 1 Th at 3.10 Å"}, "lowest_mixture_of_other_formulas": [{"formula": "RuP3", "space_group": "P-1", "share_of_atoms": 0.627, "formation_energy_eV_per_atom": -0.606, "structure_is_from": "the Materials Project"}, {"formula": "RuP2", "space_group": "Pnnm", "share_of_atoms": 0.235, "formation_energy_eV_per_atom": -0.69, "structure_is_from": "the Materials Project"}, {"formula": "Th3P4", "space_group": "I-43d", "share_of_atoms": 0.137, "formation_energy_eV_per_atom": -1.63, "structure_is_from": "the Materials Project"}], "energy_above_that_mixture_meV_per_atom": -16}, "structure": {"cell": {"a": 8.074}, "sites": [["Th", "2a", 0, 0, 0], ["Ru", "8c", 0.25, 0.25, 0.25], ["P", "24g", 0, 0.144, 0.3557]], "relaxed_in": "r²SCAN", "before_relaxation": {"source": "a calculated one from the Materials Project", "space_group": "Im-3", "cell": {"a": 8.068}, "sites": [["Th", "2a", 0, 0, 0], ["Ru", "8c", 0.25, 0.25, 0.25], ["P", "24g", 0, 0.1438, 0.356]]}}, "notes_on_the_results": {"notes": ["With a gap as narrow as this crystal's, r²SCAN can put the wrong valley lowest, as it does in Ge.", "Through its 12 P, Th shares faces with 8 Ru. Through its 6 P, Ru shares faces with 2 Th, and corners with 6 Ru (Ru–P–Ru 118°).", "The relaxed crystal is itself among the listed phases, one from the Materials Project, and the Materials Project or the COD lists a sample in its space group.", "No moments survive from a start with parallel spins.", "The band gap is indirect, from Γ to N. The least direct gap lies at Γ.", "In r²SCAN, a gap as narrow as this crystal's is often half the real one, or less."]}, "run_times": {"relaxation_and_ground_state": ["Our DFT code, r²SCAN single point, 5 runs (17 atoms): from 6 s (4×4×4 k-mesh, light settings) to 12 s (32 k-points, spin-polarised) on 4 vCPUs (AMD EPYC), summing to 46 s.", "Our DFT code, r²SCAN relaxation (17 atoms, 5×5×5 k-mesh, 5 steps): 6 s on 16 vCPUs (AMD EPYC).", "Our DFT code, r²SCAN single point with band energies, 2 runs (17 atoms, 5×5×5 k-mesh): 10 s (bands at 10 k-points) and 15 s (bands at 35 k-points) on 4 vCPUs (AMD EPYC).", "Our DFT code, r²SCAN+SOC single point with band energies (17 atoms, 4×4×4 k-mesh, bands at 7 k-points): 10 s on 16 vCPUs (AMD EPYC).", "Together these used 9.0 vCPU-minutes."]}}